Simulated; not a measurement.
{"formula": "AgZn2GaSe4", "space_group": "I-42m", "property": "point defect", "of": {"defect": "Al on Zn's site"}, "method": {"name": "HSE06 supercell at one k-point, with the atoms held where r²SCAN left them after a search in PBEsol, and corrected for its size", "program": "VASP 6.6.1, with our DFT code for the band gap and the permittivities, and pydefect 0.10.1 for the correction", "known_error": "Twenty donors' levels were 0.13 eV from measured ones on average, but the eight deeper than 0.1 eV were 0.3 off and the worst 1.2."}, "notes": ["Charges from +1 to −1 were calculated, in a supercell of 48 atoms whose images lie 10.8 Å apart. There, at one mean-value k-point, away from Γ, VASP relaxed ten defect structures with PBEsol, and then, with r²SCAN, the best at each charge that the defect held. A relaxation stops, often at its first step in the second functional, once it is predicted to gain under 4 meV more in the first or 8 meV in the second, and that gain is counted. One that runs out of steps may have up to 50 meV left. The size correction (after Kumagai and Oba) uses a static permittivity of 10.0 to 10.1 by axis.", "Only the nearest neighbours are listed, so longer bonds may be left out.", "A shallow level's depth isn't the hybrid's own, since the model takes its mass and permittivity from the study in r²SCAN.", "The remaining notes are on the crystal's structure and ground state.", "r²SCAN puts Cu's and Ag's filled d levels too high, so such a compound's gap is typically 0.6 to 1.1 eV too narrow, and can close."], "caution": "Some of these results are doubtful; see the notes after them.", "values": {"host_band_gap_eV": 1.84, "stable_charges": [1, 0], "transition_levels": [{"charges": "+1/0", "above_valence_band_eV": 1.82, "below_conduction_band_eV": 0.02, "kind": "shallow donor"}]}, "structure": {"cell": {"a": 5.823, "c": 11.212}, "sites": [["Ag", "2a", 0, 0, 0], ["Zn", "4d", 0, 0.5, 0.25], ["Ga", "2b", 0, 0, 0.5], ["Se", "8i", 0.2346, 0.2346, 0.3707]], "relaxed_in": "r²SCAN", "starting_structure": "a calculated one from the Materials Project"}, "ground_state": {"method": "r²SCAN", "program": "our DFT code", "energy_above_hull_meV_per_atom": 9, "magnetic_order": "none"}, "notes_on_the_results": {"notes": ["VASP then ran HSE06 on two of the defect's structures and on the perfect cell, with the atoms held. Those are the states that were stable in r²SCAN or might become so, and the hybrid hasn't tested any other charge. The valence-band top is the perfect cell's highest level, moved by r²SCAN's step from its k-point to the true top, and the gap of 1.8 eV is HSE06's by our DFT code.", "As the Fermi level rises through the gap, the defect's charge goes from +1 to 0. (+1/0) is shallow: no deeper state of its electron was found, and a hydrogen-like model with a calculated band mass of 0.13 free-electron masses binds it by roughly 0.017 eV. No negative state was found to be stable in the gap.", "Counting from the valence-band top, the study from r²SCAN's energies, in the same gap, has (+1/0) shallow, about 0.017 eV from the conduction-band bottom by a hydrogen-like model.", "At a charge of +1, it has 4 Se at 2.42 Å, where Zn had 4 Se at 2.47 Å.", "In HSE06 some of the charge is in a band at a charge of 0, so that state is left out.", "At a charge of −1 the extra electrons spread widely from each of the search's usual starting structures that settled in PBEsol, whose conduction band lies too low. So three distorted starting structures were relaxed again at a k-point where that band lies 0.55 eV higher. The lowest structure that kept those electrons localised was relaxed in r²SCAN at the usual k-point, and kept them there too.", "These further numbers aren't settled. A state at a charge of 0 isn't counted, since some of the charge is in a band. If it is counted, then by HSE06's own states, at +1 and 0, (+1/0) lies 0.72 eV inside the conduction band. The energy of so spread an electron depends on the cell. At its one k-point, the perfect crystal's lowest empty level lies 1.08 eV above the conduction-band bottom, and the electron gains up to 0.11 eV by exchange with itself.", "The remaining notes are on the crystal's structure and ground state.", "Learned potentials relaxed some other structures of this formula and put them higher, and DFT didn't calculate them, so one may still be lower."]}, "run_times": {"this_property": ["Our DFT code, r²SCAN single point (8 atoms, 75 k-points): 5 s on 4 vCPUs (Intel Xeon 6975P-C).", "Our DFT code, HSE06 single point (8 atoms, 75 k-points): 35 s on 16 vCPUs (AMD EPYC).", "Our DFT code, r²SCAN single point with band energies (8 atoms, 5×5×5 k-mesh, bands at 4 k-points): 9 s on 4 vCPUs (AMD EPYC).", "Our DFT code, r²SCAN DFPT Γ-point phonons, permittivity and Born charges with their ground state (8 atoms, 147 k-points, 8×8×8 k-mesh for the density and further k-points of its own for the field's response): 74 s on 16 vCPUs (AMD EPYC).", "pydefect, finite-size charge corrections, 12 runs: 2 to 3 s each on 4 vCPUs, summing to 25 s.", "Its runs, timed or not, include those on the perfect crystal, and the semilocal search for the defect's structures."]}}